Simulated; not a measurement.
{"formula": "Sr3Bi2", "space_group": "I-42d", "property": "relaxed structure and formation energy", "method": {"name": "r²SCAN+rVV10", "program": "our DFT code"}, "notes": ["A learned potential took the relaxation's first steps, and DFT finished it. No distortion of lower symmetry was looked for, except any that an order of spins or orbitals brings, so the crystal may be unstable against one.", "The hull is built from a list of measured and predicted phases of these elements, in the same method. Most of those were relaxed by a learned potential and then loosely by DFT, which in a few left the potential's cell as it was.", "Without spin–orbit coupling, which lowers free atoms of Tl, Pb, Bi and Po, the cohesive energy is too high.", "A label such as Sr1 counts that element's sites, in the structure's order.", "The formation energy is relative to fcc Sr (ferromagnetic in r²SCAN+rVV10, unlike the real metal; the moments lower that metal by about 8 meV per Sr atom) and rhombohedral Bi.", "Without spin–orbit coupling, the gap in r²SCAN+rVV10 of a compound of Pb, Bi or Po can be far wider than the real one, as it is in PbTe and Bi₂Te₃."], "caution": "Some of these results are doubtful; see the notes after them.", "values": {"formation_energy_eV_per_atom": -1.1, "energy_above_hull_meV_per_atom": 16, "cohesive_energy_eV_per_atom": 3.28, "band_gap_eV": 0.07, "density_g_per_cm3": 5.74, "volume_Å3_per_atom": 39.41, "magnetic_order": "none", "formation_energy_with_spin_orbit_eV_per_atom": -1.082, "band_gap_with_spin_orbit_eV": 0.0, "states_at_fermi_level_with_spin_orbit_per_eV_per_atom": null, "dimensions_of_bonding": 3, "is_polar": false, "nearest_neighbours_Å": {"Sr–Bi": 3.29}, "neighbours": {"Sr1": "6 Bi at 3.35 to 3.96 Å and 3 Sr (1 at 3.83, 1 at 3.87 and 1 at 3.96 Å)", "Sr2": "5 Bi at 3.29 to 3.66 Å and 3 Sr (1 at 3.76, 1 at 4.10 and 1 at 4.13 Å)", "Sr3": "5 Bi at 3.36 to 3.64 Å and 4 Sr at 3.65 to 4.19 Å", "Bi1": "8 Sr at 3.33 to 3.64 Å", "Bi2": "8 Sr at 3.39 to 3.71 Å", "Bi3": "8 Sr at 3.29 to 3.96 Å"}, "lowest_mixture_of_other_formulas": [{"formula": "Sr5Bi3", "space_group": "P6_3/mcm", "share_of_atoms": 0.533, "formation_energy_eV_per_atom": -1.096, "structure_is_from": "the Materials Project"}, {"formula": "Sr4Bi3", "space_group": "Pbam", "share_of_atoms": 0.467, "formation_energy_eV_per_atom": -1.121, "structure_is_by_analogy": true}], "energy_above_that_mixture_meV_per_atom": 8}, "structure": {"cell": {"a": 10.176, "c": 30.449}, "sites": [["Sr", "16e", 0.0673, 0.1826, 0.0663], ["Sr", "16e", 0.0719, 0.188, 0.3917], ["Sr", "16e", 0.082, 0.1596, 0.7324], ["Bi", "8c", 0, 0, 0.1642], ["Bi", "8d", 0.3794, 0.25, 0.125], ["Bi", "16e", 0.1454, 0.2417, 0.2879]], "relaxed_in": "r²SCAN+rVV10", "before_relaxation": {"source": "a guess, made by putting other elements into another crystal's structure, and relaxing or resizing it with learned potentials", "space_group": "I-42d", "cell": {"a": 10.2, "c": 30.678}, "sites": [["Sr", "16e", 0.0696, 0.181, 0.0664], ["Sr", "16e", 0.072, 0.1877, 0.3923], ["Sr", "16e", 0.0804, 0.1627, 0.7326], ["Bi", "8c", 0, 0, 0.1657], ["Bi", "8d", 0.3795, 0.25, 0.125], ["Bi", "16e", 0.1409, 0.2433, 0.2883]]}}, "notes_on_the_results": {"notes": ["The values with spin–orbit coupling rest on a further run, with no atom moved. All the others leave it out. In our tests on six compounds, our DFT code and VASP differed by 0.01 eV per atom on average in the coupling's effect on the formation energy. Its states at the Fermi level have no value with spin–orbit coupling, since the mesh of k-points doesn't resolve so few.", "The crystal lies 16 meV per atom above another structure of this formula, one built by analogy with a form of Sr₃Pt₂, in space group R-3. That structure has a formation energy of −1.116 eV per atom and 39.6 Å³ per atom, and is listed with 15 atoms in its primitive cell. On its own mesh of k-points, that structure's gap is 0.1 eV in r²SCAN+rVV10 (a full calculation, which looks between those k-points, may find it up to 1 eV narrower, or closed).", "The Sr₄Bi₃ in the mixture lies 22 meV per atom below a measured form, which is in space group I-43d (COD 4344124).", "The relaxed crystal is itself among the listed phases, one built by analogy with a form of Sr₃P₂.", "No moments survive from a start with parallel spins.", "Whether the band gap is direct is left open, since the calculated cell is nearly 3 copies of a smaller one, whose bands it folds together.", "With spin–orbit coupling any gap is at most 0.04 eV."], "on_the_method": {"known_error": "On compounds with a large volume per atom in our tests, it missed measured formation enthalpies by 0.06 eV per atom and volumes by 1.7% on average. Its competing phases and elements may have used any of our builds. Put on one zero, their energies agreed within 0.13 meV per atom in nine of ten, but about one magnetic run in fifty ended in another state."}}, "run_times": {"relaxation_and_ground_state": ["The learned potential PET-MAD, first guess at the structure, which DFT may not use (40 atoms): 18 s on 4 vCPUs (Intel Xeon).", "Our DFT code, r²SCAN+rVV10 single point, 4 runs (40 atoms): from 34 s (9 k-points, spin-polarised) to 46 s (32 k-points) on 16 vCPUs (Intel Xeon), summing to 2.8 min.", "Our DFT code, r²SCAN+rVV10 relaxation, 2 runs (40 atoms): 2.2 min (32 k-points, 5 steps) and 2.4 min (75 k-points, 2 steps) on 16 vCPUs (Intel Xeon).", "Our DFT code, r²SCAN+rVV10 single point with band energies, 2 runs (40 atoms, 32 k-points): 57 s (bands at 39 k-points) and 73 s (bands at 3 k-points) on 16 vCPUs.", "Our DFT code, r²SCAN+rVV10+SOC single point with band energies (40 atoms, 32 k-points, bands at 8 k-points): 6.8 min on 16 vCPUs (Intel Xeon).", "Our DFT code, r²SCAN+rVV10+SOC single point with density of states (40 atoms, 16 k-points, 128-point k-mesh for the density of states): 21 min on 16 vCPUs (AMD EPYC).", "Together these used 10 vCPU-hours."]}}